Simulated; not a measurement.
{"formula": "SrNiRuP2", "space_group": "I-4m2", "property": "magnetic ground state among collinear orders", "method": {"name": "r²SCAN", "program": "dft", "known_error": "On metals of V to Ni other than oxides and halides in our tests, it told rightly whether a magnet has a net moment or is an antiferromagnet in 82 of 96, made strong magnets' net moments 14% too large on average, and gave moments to 13 of 22 that have no magnetic order. Its competing phases and elements may have used any of our builds. Put on one zero, their energies agreed within 0.13 meV per atom in nine of ten, but about one magnetic run in fifty ended in another state."}, "notes": ["The moments are spins alone, and a site's is that within a sphere whose radius is about 0.4 of its atom's shortest bond.", "The polarisation is averaged over about 0.1 eV.", "Moments that are too large can reverse the polarisation's sign, as they do in iron.", "In our tests r²SCAN made most magnetic metals' net moments too large, a few by over half. A weak moment can be several times too large, and even a large one may not be real."], "caution": "Some of these results are doubtful; see the notes after them.", "values": {"magnetic_order": "ferromagnetic", "kind_of_order_is_decided_in_this_method": false, "net_moment_μB_per_formula_unit": 0.53, "magnetisation_T": 0.07, "site_moments_μB": {"Ni": 0.28, "Ru": 0.19}, "spin_polarisation_at_fermi_level_percent": 32, "list_of_orders": [{"order": "parallel spins", "energy_meV_per_magnetic_atom": 0}, {"order": "spins opposed in none of the Ni–Ni pairs at 3.86 Å and all of the Ni–Ru pairs at 5.95 Å", "energy_meV_per_magnetic_atom": 0.2}, {"order": "spins opposed in all of the Ni–Ni pairs at 3.86 Å (no moment on Ru)", "energy_meV_per_magnetic_atom": 5.6}]}, "structure": {"cell": {"a": 3.858, "c": 11.897}, "sites": [["Sr", "2a", 0, 0, 0], ["Ni", "2c", 0, 0.5, 0.25], ["Ru", "2d", 0, 0.5, 0.75], ["P", "4e", 0, 0, 0.3533]], "relaxed_in": "r²SCAN", "starting_structure": "a calculated one from the Alexandria database"}, "ground_state": {"method": "r²SCAN", "program": "dft", "energy_above_hull_meV_per_atom": 44}, "notes_on_the_results": {"notes": ["By their coarse meshes of k-points, the list's energies can be several meV off.", "The magnetic order is undecided, since the lowest states are too close to rank with confidence. One of them has opposed spins and no net moment, and the values are for another. DFT often gives a metal weak moments that the real one lacks, so this one's may not be real.", "This is the lowest state found from nine collinear starts. The list's distances and energies, per Ni or Ru atom, are from rougher runs with fewer k-points, on the structure relaxed from parallel spins. With the two compared states relaxed and with the full k-points, the best other state lies 0.7 meV per Ni or Ru atom higher. The list leaves out the state without moments, which lies at +10.3."]}}